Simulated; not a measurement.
{"material": "amorphous SiO₂/largely crystalline HfO₂ with an oxide layer of 50% Ge and 50% Rb, at 3.6×10¹⁴ cations/cm²", "family": "thinner and thicker dipole layers between amorphous silica and largely crystalline hafnia", "design": {"dopant": "Rb", "codopant": "Ge", "share": 50, "cations": 4}, "added_cations_1e14_per_cm2": {"Ge": 1.81, "Rb": 1.81}, "method": "Learned potentials made this structure. NEP89 quenched the two films, and PET-MAD relaxed them, and then, with every mass set to 25 u, melted the middle of the stack at 5000 K, held it at 3200 K for 4.5 ps, cooled it to 1400 K in 9 ps and then to 100 K, and relaxed it. r²SCAN at 500 eV (PAW, Γ point, dipole correction) then relaxed it for up to 12 steps, towards 0.12 eV/Å. Atoms tagged 0 stayed where the potentials put them, and those tagged 2 moved as one body. The undoped stacks' and crystalline oxides' values were calculated beforehand in the DFT code, with the same PAW files. A threshold shift is the vacuum step of a blank, which is the same stack with a layer of HfO₂, less this stack's. The blank's layer has as many cations as this one. What HSE06 adds to the blank is taken from a blank with eight. No cell was tested for whether bonds still join the silica to the hafnia.", "check_against_measurements": "At this dose the method failed its check. With La, Al and Y, mean shifts from the blank were 0.165 V off, where predicting no shift gives 0.166, though the three came out in the measured order. From the stack with no layer, which wasn't the check's zero, they were 0.05 V off. The measured values were interpolated or scaled from other doses, and the other elements and quantities are unchecked at this one. No measured shift was compared for Ge. No measured shift was compared for Rb.", "limits": "There is no silicon channel, gate metal or fixed charge, and the layer was put at the interface by hand. The potentials have no explicit long-range electrostatics. PET-MAD's energies favour large dipoles more than r²SCAN's do, so it probably exaggerates differences between layers. The slab's free faces can set its gap. The melt's height is fixed by an assumed volume for each oxide, which the added thickness mostly repeats.", "note": "This is one small glass. Its step scatters from glass to glass by 0.6 to 1.2 V, depending on the layer, so only the mean of many is a prediction. A state's shares are as the DFT code divides it among the atoms, and another division would give other shares.", "zero_of_the_shifts": "The blank only adds HfO₂ to HfO₂, which should shift nothing, yet its vacuum step lies 0.21 ± 0.05 V from that of the stack with no layer, for an unknown cause. So the zero of these shifts is unsure by about that much, and those from the blank were mostly more negative than the measured ones.", "threshold_shift_of_all_cells_V": {"mean": -0.811, "standard_error": 0.086, "cells": 125, "mean_from_the_stack_with_no_layer": -0.596}, "r2SCAN": {"vacuum_step_hafnia_less_silica_eV": -0.22, "slab_gap_eV": 4.189, "highest_filled_state_shares": {"Si": 0.0, "O": 0.95, "Hf": 0.05, "Rb": 0.0, "Ge": 0.0}, "lowest_empty_state_shares": {"Si": 0.09, "O": 0.66, "Hf": 0.12, "Rb": 0.06, "Ge": 0.07}, "threshold_shift_V": -0.383, "largest_force_left_eV_per_angstrom": 0.077, "dopants": {"Ge": {"effective_coordination_number": 4.42, "oxygen_bond_angstrom": 1.8, "share_of_its_oxygens_on_Si": 0.11, "share_of_its_oxygens_on_Hf": 0.89}, "Rb": {"effective_coordination_number": 6.58, "oxygen_bond_angstrom": 3.079, "share_of_its_oxygens_on_Si": 0.64, "share_of_its_oxygens_on_Hf": 0.57}}, "Si_O_Si_bridges": 46, "oxygens_on_one_Si": 4, "O_O_bonds": 0}, "structure_from_the_learned_potentials": {"cell_angstrom": [10.5, 10.5, 28.0], "elements": "Si Si O O O O O Si O O Si O O O Si O O O Si O O Si Si O O O O Si O O O O Si O Si O Si O Si O O O O O Si O Si Si Si O O Si Si O O O O O O Si O O O O O Si O Si Si O Si O O O O Hf O Hf Hf Hf O O O O O O Hf Hf Hf O O O Hf Hf Hf O O O O O Hf O O O O Hf Hf O O Hf O Hf O O O Hf Hf O O O Hf Hf O O Hf O Hf Hf O Hf O Hf O O O O O O O O O O O O Rb O O Ge Ge O O Rb O", "tags": "000111010100000011001001000110110001111011011111100000000101101100010110222122122112112112122112112122221111222212121212121111222122111111112222111111111", "positions_angstrom": [[7.484, 8.54, 6.32], [7.099, 0.85, 6.309], [1.597, 6.34, 5.978], [5.776, 0.526, 12.036], [5.518, 4.492, 12.267], [9.399, 8.778, 11.936], [4.735, 9.194, 8.987], [2.327, 10.365, 11.17], [6.748, 2.186, 5.443], [8.461, 0.578, 11.519], [2.865, 2.581, 6.446], [6.34, 3.605, 7.553], [8.898, 7.745, 6.367], [1.711, 3.65, 6.009], [1.023, 4.974, 6.62], [5.766, 0.5, 7.209], [2.892, 4.818, 12.304], [8.126, 4.616, 12.274], [5.43, 6.338, 6.084], [4.28, 2.982, 5.805], [6.959, 2.613, 10.99], [6.027, 9.98, 8.459], [9.657, 0.68, 8.139], [9.906, 2.828, 11.531], [5.428, 6.012, 7.699], [2.886, 7.628, 7.935], [1.308, 4.886, 8.222], [4.072, 3.745, 12.02], [1.422, 6.232, 10.516], [9.919, 5.189, 6.428], [6.683, 0.328, 9.644], [0.239, 5.17, 12.586], [6.574, 5.019, 8.336], [10.076, 2.051, 8.934], [5.82, 3.424, 6.012], [1.551, 3.172, 10.178], [6.97, 1.006, 11.069], [4.06, 2.38, 12.929], [1.63, 5.872, 12.107], [6.456, 7.503, 5.654], [2.979, 1.033, 10.258], [9.895, 4.656, 9.778], [7.07, 8.876, 7.869], [1.918, 7.248, 12.861], [6.846, 4.172, 11.356], [6.608, 4.949, 9.95], [9.625, 3.998, 12.622], [4.521, 0.797, 13.052], [9.682, 10.11, 11.016], [3.097, 2.569, 8.045], [2.08, 8.963, 5.849], [1.762, 10.338, 6.679], [2.645, 7.499, 6.33], [8.332, 1.097, 7.329], [2.472, 10.2, 8.123], [7.482, 9.965, 5.509], [10.321, 6.966, 8.379], [2.589, 8.943, 10.382], [4.007, 6.961, 5.641], [0.498, 5.778, 9.294], [3.241, 10.386, 12.524], [2.395, 1.121, 5.925], [9.563, 10.072, 9.367], [4.075, 3.358, 10.43], [0.201, 0.15, 7.009], [9.241, 6.435, 7.257], [7.943, 5.784, 7.949], [10.453, 3.137, 10.046], [3.154, 8.936, 8.857], [0.724, 0.089, 11.35], [2.925, 2.523, 9.646], [5.884, 4.93, 5.356], [5.457, 4.213, 20.627], [5.459, 7.713, 20.62], [7.985, 0.72, 20.821], [8.505, 7.912, 18.492], [7.982, 7.718, 20.818], [4.2, 0.713, 22.204], [4.98, 0.838, 18.62], [9.45, 4.216, 22.216], [2.73, 7.71, 20.811], [2.284, 9.43, 15.193], [4.253, 6.188, 18.145], [0.21, 0.726, 20.623], [6.647, 6.093, 18.992], [9.338, 6.071, 18.138], [4.202, 4.211, 22.21], [10.007, 1.65, 15.124], [1.477, 7.705, 14.832], [5.49, 2.465, 22.584], [1.09, 4.138, 16.935], [0.206, 4.213, 20.633], [9.451, 7.716, 22.205], [5.477, 7.815, 18.375], [10.408, 4.455, 18.557], [3.051, 2.459, 22.639], [7.177, 8.001, 16.973], [9.968, 7.766, 14.573], [0.242, 9.468, 22.567], [9.187, 2.56, 18.246], [1.619, 9.464, 21.1], [0.208, 7.712, 20.623], [2.734, 0.716, 20.814], [3.052, 9.461, 22.625], [8.298, 1.63, 15.95], [0.016, 0.692, 18.504], [5.303, 4.322, 18.405], [3.761, 4.081, 16.953], [8.301, 5.971, 22.638], [9.454, 0.717, 22.208], [5.461, 0.723, 20.625], [1.615, 2.463, 21.113], [1.752, 7.673, 16.999], [5.49, 9.464, 22.572], [6.686, 3.804, 17.003], [6.867, 5.966, 21.11], [2.515, 2.575, 17.441], [7.982, 4.216, 20.83], [1.561, 9.971, 18.742], [3.052, 5.966, 22.636], [2.78, 9.424, 17.148], [6.869, 9.468, 21.108], [6.578, 2.36, 19.015], [2.474, 6.041, 15.183], [6.253, 9.723, 15.745], [1.273, 2.469, 19.015], [4.199, 7.711, 22.2], [1.614, 5.96, 21.112], [8.303, 9.467, 22.636], [2.489, 5.759, 17.141], [0.241, 5.968, 22.584], [6.866, 2.467, 21.115], [6.895, 9.184, 19.105], [4.745, 8.641, 16.454], [4.218, 9.426, 18.759], [4.043, 2.611, 18.882], [0.8, 1.331, 16.64], [7.447, 9.025, 14.248], [9.426, 9.594, 18.102], [9.882, 0.053, 14.065], [8.303, 2.466, 22.644], [5.49, 5.965, 22.576], [0.242, 2.463, 22.587], [2.731, 4.212, 20.827], [4.676, 7.656, 12.79], [1.492, 5.643, 18.985], [3.53, 0.873, 17.078], [9.118, 9.013, 13.706], [7.552, 2.308, 17.451], [9.715, 3.321, 14.075], [5.064, 0.244, 14.46], [8.089, 5.715, 15.425], [6.385, 0.714, 17.143]]}, "structure_after_r2SCAN": {"cell_angstrom": [10.5, 10.5, 28.0], "elements": "Si Si O O O O O Si O O Si O O O Si O O O Si O O Si Si O O O O Si O O O O Si O Si O Si O Si O O O O O Si O Si Si Si O O Si Si O O O O O O Si O O O O O Si O Si Si O Si O O O O Hf O Hf Hf Hf O O O O O O Hf Hf Hf O O O Hf Hf Hf O O O O O Hf O O O O Hf Hf O O Hf O Hf O O O Hf Hf O O O Hf Hf O O Hf O Hf Hf O Hf O Hf O O O O O O O O O O O O Rb O O Ge Ge O O Rb O", "tags": "000111010100000011001001000110110001111011011111100000000101101100010110222122122112112112122112112122221111222212121212121111222122111111112222111111111", "positions_angstrom": [[7.484, 8.54, 6.32], [7.099, 0.85, 6.309], [1.597, 6.34, 5.978], [5.667, 0.593, 12.018], [5.465, 4.476, 12.26], [9.101, 8.734, 11.818], [4.735, 9.194, 8.987], [2.203, 10.345, 11.148], [6.748, 2.186, 5.443], [8.381, 0.617, 11.5], [2.865, 2.581, 6.446], [6.34, 3.605, 7.553], [8.898, 7.745, 6.367], [1.711, 3.65, 6.009], [1.023, 4.974, 6.62], [5.766, 0.5, 7.209], [2.859, 4.849, 12.294], [8.072, 4.652, 12.209], [5.43, 6.338, 6.084], [4.28, 2.982, 5.805], [6.899, 2.637, 10.945], [6.027, 9.98, 8.459], [9.657, 0.68, 8.139], [9.846, 2.824, 11.511], [5.428, 6.012, 7.699], [2.886, 7.628, 7.935], [1.308, 4.886, 8.222], [4.01, 3.752, 12.021], [1.383, 6.206, 10.517], [9.919, 5.189, 6.428], [6.641, 0.334, 9.648], [0.187, 5.114, 12.574], [6.574, 5.019, 8.336], [10.076, 2.051, 8.934], [5.82, 3.424, 6.012], [1.51, 3.226, 10.175], [6.886, 1.038, 11.068], [3.934, 2.403, 12.937], [1.561, 5.85, 12.115], [6.456, 7.503, 5.654], [2.803, 1.038, 10.232], [9.85, 4.653, 9.734], [7.07, 8.876, 7.869], [1.793, 7.264, 12.815], [6.782, 4.185, 11.337], [6.552, 4.973, 9.939], [9.536, 3.988, 12.604], [4.386, 0.82, 13.024], [9.542, 10.079, 10.996], [3.097, 2.569, 8.045], [2.08, 8.963, 5.849], [1.762, 10.338, 6.679], [2.645, 7.499, 6.33], [8.332, 1.097, 7.329], [2.472, 10.2, 8.123], [7.482, 9.965, 5.509], [10.321, 6.966, 8.379], [2.555, 8.939, 10.363], [4.007, 6.961, 5.641], [0.475, 5.764, 9.292], [3.119, 10.412, 12.483], [2.395, 1.121, 5.925], [9.495, 10.071, 9.344], [4.029, 3.329, 10.436], [0.201, 0.15, 7.009], [9.241, 6.435, 7.257], [7.943, 5.784, 7.949], [10.413, 3.149, 10.045], [3.154, 8.936, 8.857], [0.599, -0.026, 11.369], [2.86, 2.533, 9.645], [5.884, 4.93, 5.356], [4.831, 4.107, 20.494], [4.833, 7.608, 20.488], [7.359, 0.614, 20.688], [7.94, 7.751, 18.42], [7.356, 7.612, 20.685], [3.574, 0.607, 22.072], [4.419, 0.746, 18.487], [8.824, 4.11, 22.084], [2.104, 7.604, 20.679], [1.81, 9.358, 15.055], [3.682, 6.084, 18.005], [-0.416, 0.62, 20.49], [6.08, 6.002, 18.857], [8.758, 5.92, 18.006], [3.576, 4.105, 22.077], [9.507, 1.558, 15.037], [1.045, 7.605, 14.708], [4.864, 2.359, 22.451], [0.51, 3.999, 16.815], [-0.42, 4.108, 20.5], [8.825, 7.61, 22.072], [4.895, 7.709, 18.239], [9.828, 4.305, 18.429], [2.425, 2.353, 22.506], [6.686, 7.864, 16.837], [9.552, 7.604, 14.372], [-0.384, 9.362, 22.434], [8.591, 2.419, 18.091], [0.993, 9.358, 20.967], [-0.418, 7.606, 20.49], [2.108, 0.61, 20.681], [2.426, 9.355, 22.492], [7.74, 1.606, 15.741], [-0.577, 0.553, 18.392], [4.727, 4.212, 18.271], [3.19, 3.968, 16.843], [7.675, 5.865, 22.505], [8.828, 0.611, 22.075], [4.835, 0.618, 20.492], [0.989, 2.358, 20.98], [1.281, 7.582, 16.851], [4.864, 9.358, 22.439], [6.097, 3.693, 16.846], [6.241, 5.86, 20.977], [1.944, 2.463, 17.343], [7.356, 4.111, 20.697], [0.982, 9.868, 18.596], [2.426, 5.86, 22.503], [2.251, 9.362, 17.011], [6.243, 9.362, 20.976], [5.976, 2.302, 18.875], [1.836, 5.839, 15.068], [5.903, 9.564, 15.706], [0.659, 2.364, 18.892], [3.573, 7.605, 22.067], [0.988, 5.855, 20.979], [7.677, 9.361, 22.503], [1.907, 5.634, 17.029], [-0.385, 5.862, 22.451], [6.24, 2.361, 20.982], [6.307, 9.051, 18.968], [4.286, 8.598, 16.321], [3.647, 9.33, 18.617], [3.449, 2.498, 18.777], [0.246, 1.183, 16.543], [7.033, 8.871, 14.097], [8.839, 9.452, 17.997], [9.434, -0.073, 14.019], [7.677, 2.36, 22.511], [4.864, 5.859, 22.444], [-0.384, 2.357, 22.454], [2.105, 4.106, 20.694], [4.533, 7.781, 12.625], [0.884, 5.534, 18.848], [3.0, 0.796, 16.94], [8.706, 8.896, 13.581], [6.968, 2.201, 17.293], [9.472, 3.282, 14.038], [4.844, 0.216, 14.421], [7.598, 5.566, 15.307], [5.928, 0.59, 17.08]]}, "run_times": ["melt and quench of 2 cells with the learned potential PET-MAD, 64 runs (153 atoms): 1,929 to 5,661 s each on 4 vCPUs (AMD EPYC, Intel Xeon).", "r²SCAN relaxation, 128 runs (153 atoms): 96 to 841 s each on 16 vCPUs (AMD EPYC, Intel Xeon).", "HSE06 single point, 4 runs (153 atoms): 446 to 728 s each on 16 vCPUs (AMD EPYC, Intel Xeon)."]}